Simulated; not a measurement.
{"formula": "Pd2As2O7", "space_group": "C2/m", "property": "effective masses", "method": {"name": "r²SCAN without spin–orbit coupling or phonons, as the bare bands' conductivity masses, averaged over each edge's carriers at 300 K", "program": "The DFT code and BoltzTraP2 26.3.1"}, "notes": ["A carrier's mass is the harmonic mean over directions.", "The distance to the next band is the least at one k-point, among the states within 0.1 eV of the edge.", "Coordinates of k are in the reciprocal axes of the conventional cell."], "caution": "Some of these results are doubtful; see the notes after them.", "structure": {"cell": {"a": 8.727, "b": 8.612, "c": 4.568, "beta": 114.94}, "sites": [["Pd", "4g", 0, 0.3167, 0], ["As", "4i", 0.1735, 0, 0.4118], ["O", "2c", 0, 0, 0.5], ["O", "4i", 0.3447, 0, 0.7783], ["O", "8j", 0.1795, 0.1599, 0.2104]], "relaxed_in": "r²SCAN", "starting_structure": "a calculated one from the Alexandria database"}, "values": {"electron_mass_mₑ": 1.3, "electron_masses_by_direction_mₑ": {"along b": 0.7, "at 24° from [101]": 1.1, "at 14° from [10−1]": 19}, "electron_density_of_states_mass_mₑ": 4.4, "effective_density_of_conduction_states_at_300_K_per_cm3": 2.3e+20, "conduction_bottom_at": "zone-boundary point k = (1, 0, −0.5)", "distance_to_the_next_conduction_band_eV": 0.95, "hole_mass_mₑ": 4.9, "hole_masses_by_direction_mₑ": {"along b": 3.8, "normal to the ab plane": 5.0, "along a": 6.9}, "hole_density_of_states_mass_mₑ": 4.6, "effective_density_of_valence_states_at_300_K_per_cm3": 2.5e+20, "valence_top_at": "zone-boundary point k = (1, 0, −0.5)", "distance_to_the_next_valence_band_eV": 0.15}, "ground_state": {"method": "r²SCAN", "program": "dft", "energy_above_hull_meV_per_atom": 105, "magnetic_order": "none"}, "notes_on_the_results": {"notes": ["The gap of these bands, 1.04 eV, is well under HSE06's with spin–orbit coupling, 2.63, so their edges may be other states than the real ones, or have other shapes.", "The remaining notes are on the crystal's structure and ground state.", "Another structure of this formula, one built by analogy with a form of Pd₂P₂O₇, in space group C2/c, lies 52 meV per atom below the crystal.", "In our tests on compounds of Rh, Ir, Pd, Pt or Au with oxygen or a halogen, so narrow a gap in r²SCAN was typically 45 to 65% narrower than HSE06's, which may itself be too wide."], "on_the_method": {"known_error": "We have no test on bands as narrow as its holes', whose masses depend strongly on the functional, and whose real carriers often hop as small polarons."}}, "run_times": {"this_property": ["r²SCAN single point with band energies (11 atoms, 75 k-points, bands at 110 k-points): 13 s on 4 vCPUs (AMD EPYC).", "r²SCAN single point with band energies, 4 runs (11 atoms, 75 k-points): from 10 s (bands at 291 k-points) to 14 s (bands at 320 k-points) on 16 vCPUs (AMD EPYC), summing to 47 s.", "BoltzTraP2, band interpolation and Boltzmann transport (11 atoms, 5 bands, 624 irreducible k-points): 8 s on 4 vCPUs (AMD EPYC).", "Together these used 14 vCPU-minutes."]}}